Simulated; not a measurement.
{"formula": "MnH2I2", "space_group": "C2/m", "property": "band gap", "method": {"name": "HSE06, without phonons or spin–orbit coupling, but for the values that name the coupling", "program": "dft", "known_error": "We have no test on such magnets, and in our tests on 44 magnetic insulators of 3d metals HSE06 missed the measured gap by 0.7 eV on average."}, "notes": ["The least direct gap is taken within one spin.", "Excitations within a partly filled d shell can absorb light far below this gap.", "That is with the moments along c, and is only an estimate, since a magnet's band edges may be other states in the two methods.", "Coordinates of k are in the reciprocal axes of the conventional cell.", "The remaining notes are on the crystal's structure and ground state.", "r²SCAN+U+rVV10 can choose the wrong magnetic order, or give one to a crystal that really has none."], "caution": "The crystal's structure or ground state is in some doubt; see the notes after the results.", "structure": {"cell": {"a": 7.171, "b": 4.147, "c": 8.98, "beta": 90.4}, "sites": [["Mn", "2a", 0, 0, 0], ["H", "4i", 0.0433, 0, 0.5231], ["I", "4i", 0.3319, 0, 0.8142]], "relaxed_in": "r²SCAN+U+rVV10 (U = 1.7 eV on Mn)", "starting_structure": "a calculated one from the Alexandria database"}, "values": {"band_gap_eV": 3.26, "gap_type": "between opposite spins", "valence_top_at": "zone-boundary point k = (0, 0, 0.5)", "conduction_bottom_at": "zone-boundary point k = (1, 0, −0.5)", "least_direct_gap_eV": 4.07, "least_direct_gap_at": "zone-boundary point k = (1, 0, −0.5)", "band_gap_with_spin_orbit_eV": 2.95, "sizes_of_the_largest_moments_within_atomic_spheres_μB": {"Mn": 4.63}}, "ground_state": {"method": "r²SCAN+U+rVV10", "program": "dft", "energy_above_hull_meV_per_atom": 15, "band_gap_eV": 2.82, "band_gap_with_spin_orbit_eV": 2.5, "magnetic_order": "ferromagnetic", "kind_of_order_is_decided_in_this_method": false}, "notes_on_the_results": {"notes": ["The valence top is in the majority spin, and the conduction bottom in the other.", "The gap with spin–orbit coupling is HSE06's, less the 0.31 eV that the coupling takes from the gap in r²SCAN+U+rVV10 on this structure.", "The remaining notes are on the crystal's structure and ground state.", "The magnetic order is undecided, since the lowest states are too close to rank with confidence."]}, "run_times": {"this_property": ["HSE06 single point with band energies (5 atoms, 50 k-points, bands at 5 k-points, spin-polarised): 10 s on 16 vCPUs (AMD EPYC).", "PBEsol+U single point (5 atoms, 24 k-points, spin-polarised): 5 s on 4 vCPUs (Intel Xeon).", "HSE06 single point (5 atoms, 50 k-points, spin-polarised): 14 s on 16 vCPUs (Intel Xeon).", "Together these used 6.7 vCPU-minutes."]}}